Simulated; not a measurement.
{"formula": "BaCaSi2", "space_group": "Amm2", "property": "electric field gradients and quadrupole couplings", "method": {"name": "r²SCAN", "program": "dft", "known_error": "In our tests on 74 crystals, 83 quadrupole couplings of various elements lay typically 10% from the measured ones, and within 25% four times in five, though small ones can be far off."}, "notes": ["The gradients are for atoms at rest. Vzz is the tensor's principal value of largest size. A coupling is the size of eQVzz/h, for the isotope's tabulated quadrupole moment Q (Stone, IAEA, INDC(NDS)-0833, 2021). A site's number counts its element's sites in the structure's order."], "caution": "Some of these results are doubtful; see the notes after them.", "structure": {"cell": {"a": 4.011, "b": 4.733, "c": 11.936}, "sites": [["Ba", "2a", 0, 0, 0], ["Ca", "2b", 0.5, 0, 0.2691], ["Si", "2a", 0, 0, 0.7156], ["Si", "2b", 0.5, 0, 0.5959]], "relaxed_in": "r²SCAN", "starting_structure": "a calculated one from the Open Quantum Materials Database"}, "values": {"sites": {"Ba": {"Vzz_1e21_V_per_m2": 3.36, "asymmetry": 0.45, "Vzz_axis": "along a", "isotope": "137Ba", "quadrupole_coupling_size_MHz": 19.2, "highest_NQR_line_MHz": 9.91}, "Ca": {"Vzz_1e21_V_per_m2": 2.02, "asymmetry": 0.46, "isotope": "43Ca", "quadrupole_coupling_size_MHz": 1.99, "highest_NQR_line_MHz": 0.417}, "Si1": {"Vzz_1e21_V_per_m2": 2.63, "asymmetry": 0.74}, "Si2": {"Vzz_1e21_V_per_m2": -3.78, "asymmetry": 0.5}}}, "ground_state": {"method": "r²SCAN", "program": "dft", "energy_above_hull_meV_per_atom": 44, "magnetic_order": "none"}, "notes_on_the_results": {"notes": ["At Ca, Si1 and Si2, a coarser mesh of k-points may change the gradient by up to a quarter, or by 0.04 × 10²¹ V/m² where it is small."]}, "run_times": {"this_property": ["r²SCAN single point with electric field gradients, 2 runs (4 atoms): 16 s (3,672 k-points) and 23 s (9,072 k-points) on 16 vCPUs (AMD EPYC)."]}}